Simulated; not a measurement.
{"property": "hyperfine couplings of a paramagnetic defect, as ESR and ENDOR would see them", "host": "β-Ga₂O₃", "formula": "Ga2O3", "defect": "Mg on a site of Ga next to Zn on a site of Ga", "symbol": "Mg_Ga–Zn_Ga", "charge": 0, "spin_S": "1", "lies_on": "site 1 of Ga's 2 kinds (4 O at a mean 1.84 Å in the crystal) and site 2 of Ga's 2 kinds (6 O at a mean 2.00 Å in the crystal)", "method": "Every coupling is calculated by DFT, and not measured, in the plane-wave PAW program VASP 6.6.1 (a patched build), with the tensors as in Szász, Hornos, Marsman and Gali (Phys. Rev. B 88, 075202). Each is under its method's name: the screened hybrid HSE06; DD-PBE0, an unscreened hybrid with a share of 1/ε∞ = 0.265 of exact exchange (with ε∞ from r²SCAN in our DFT code); the meta-GGA r²SCAN; or the GGA PBEsol. With less exact exchange a trapped carrier tends to spread further. The cell has 170 sites, on r²SCAN's lattice from our DFT code, with the Γ point alone, a cutoff of 405 eV and the PAW files Ga_d_GW, Mg_pv, O and Zn_GW. The starting structure and the spin came from an earlier search over sites, shapes and spins, in r²SCAN and HSE06 in our DFT code. HSE06 relaxed it at that spin, aiming at forces under 0.05 eV/Å. Each method was then made self-consistent at that one structure and spin, from HSE06's orbitals. The contact term includes VASP's perturbative term for the core's polarisation at O, which VASP finds with a GGA's potential in every method. It leaves out the frozen core's polarisation at Ga, Mg and Zn. No zero-field splitting is given, since this method can't give one for spins on heavier atoms or on separate anions. The calculation is scalar-relativistic, with no spin–orbit coupling, and so has no g shift and no orbital term. It has no vibrations either. Nuclear spins, moments and abundances are from EasySpin's table, after Stone (IAEA INDC(NDS)-0658 and 0650). For Zn the quadrupole moment is from Stone's later table (INDC(NDS)-0833).", "lab_check": "For nuclei other than transition-metal guests' own, the method passed its check against 73 measured couplings of 45 centres: HSE06's median error in a coupling's size was 7%, with 65 within 30%. DD-PBE0's was 7%, r²SCAN's 10% and PBEsol's 19%. HSE06's median error in 16 measured quadrupole couplings' sizes was 8%, and 58 of 71 centres had the point group of their source's model. Signs weren't checked, and many of the measured values were read from abstracts or from others' tables. Another 8 measured centres have no finished calculation.", "known_error": "In tests in HSE06 on a few centres, the largest coupling of the atom with the most spin changed by up to 7% in a cell twice as large (5 centres, in SiC, AlN, Si₃N₄ and HfO₂), by up to 3% with a higher cutoff and finer grids (9 centres), and by under 1% when relaxed further (10). In the first two of those tests, weaker couplings changed by up to 11% and 6%. All of those were at the Γ point. For five more centres in smaller cells of InGaZnO₄, In₂O₃ and ZnO, three of them at a mean-value point, the higher cutoff and finer grids changed none by over 4%. In narrower gaps the spin reaches further, and the errors are larger: for Se⁺ in Si, in PBEsol, 512 sites on a mesh changed the nearest Si's coupling by about 20%, and a weaker one by over a factor of two. Each PAW file was tested on a few small radicals or free ions, against all-electron X2C in PySCF in the same functional, with the coupling's operator by our own code. Each isotope below has VASP's error in a for the worst test with s-like spin, and for the worst with pure p or d spin, whose a comes from polarisation alone, where there was such a test. Those errors are percentages of the all-electron HSE06 value, and a positive one lies on the side away from zero. With p or d spin, much of r²SCAN's and PBEsol's difference from HSE06 in a is this error in the core's treatment, so b and the atoms' spins compare the functionals more fairly. The field gradients weren't tested in that way. Quadrupole couplings of B, Zn, Ga, Ge and In may be somewhat off. Searching 61 defects again, with three times the random moves, found a lower state at 7 of their 183 stable charges (4%).", "definitions": "Couplings are for H = S·A·I, with the state's whole spin S, and include the sign of the isotope's magnetic moment. The isotropic part a is the contact term. The axial part b is half of the dipolar principal value of largest size, so an axial tensor has a + 2b along its axis and a − b across it. At g = 2, 28.0 MHz splits a line by 1 mT. Vzz is the electric field gradient's principal value of largest size, and η is |Vxx − Vyy|/|Vzz|. In the methods other than HSE06, b and Vzz are from the principal values whose axes lie nearest to HSE06's. An atom's spin is the net spin, in electrons, of all the space that is nearer to it than to any other atom, so a vacancy's is shared among its neighbours. The parts by angular momentum are those within its PAW sphere, which misses much of a diffuse orbital and can take in some of a neighbour's. Places are in Å from the defect's middle. They and the axes are in the Cartesian frame of the primitive cell below. A small v is a vacancy.", "notes": ["Another state, with S = 0, was relaxed too, and in HSE06 lies 0.05 eV above this one, which is too close to tell which is the ground state."], "structure_in_HSE06": {"in_words": "One Mg lies on a 6-fold site of Ga, with 6 O at 2.01 to 2.13 Å. One Zn lies on a 4-fold site of Ga, with 4 O at 1.86 to 2.01 Å. Those two atoms are 3.59 Å apart.", "atoms_as_element_x_y_z_spin": ["Mg -1.59 -0.76 -0.34 0.00", "Zn 1.59 0.76 0.34 0.01", "O 1.88 0.77 2.17 0.02", "O 2.84 0.76 -1.08 0.00", "O 0.47 -0.81 -0.08 0.80", "O 0.44 2.33 -0.15 0.73", "O -1.86 -2.34 0.87 0.01", "O -1.81 0.84 0.86 0.03", "O -3.48 -0.75 -1.06 0.00", "O -1.36 -2.35 -1.74 0.00", "O -1.39 0.83 -1.75 0.00", "O 0.95 2.29 -2.51 0.21"]}, "spin_on_all_atoms_by_element": {"HSE06": {"Ga": -0.04, "Mg": 0.0, "O": 2.04, "Zn": 0.01}, "DD-PBE0": {"Ga": -0.04, "Mg": 0.0, "O": 2.03, "Zn": 0.01}, "r²SCAN": {"Ga": -0.04, "Mg": 0.0, "O": 2.02, "Zn": 0.02}, "PBEsol": {"Ga": -0.03, "Mg": 0.0, "O": 2.0, "Zn": 0.03}}, "isotopes": {"⁶⁷Zn": {"I": "5/2", "γ/2π_MHz/T": 2.669, "Q_barn": 0.122, "natural_abundance_percent": 4.1, "tests_on_radicals": {"with s-like spin": {"all_electron_a_in_HSE06_MHz": 577, "VASP's_error_percent": {"HSE06": -2, "r²SCAN": -1, "PBEsol": 0}}, "VASP's_error_in_b_in_HSE06_percent": 3}}, "²⁵Mg": {"I": "5/2", "γ/2π_MHz/T": -2.608, "Q_barn": 0.199, "natural_abundance_percent": 10.0, "tests_on_radicals": {"with s-like spin": {"all_electron_a_in_HSE06_MHz": -177, "VASP's_error_percent": {"HSE06": 0, "r²SCAN": -6, "PBEsol": 0}}, "VASP's_error_in_b_in_HSE06_percent": 1}}, "¹⁷O": {"I": "5/2", "γ/2π_MHz/T": -5.774, "Q_barn": -0.0256, "natural_abundance_percent": 0.038, "tests_on_radicals": {"with s-like spin": {"all_electron_a_in_HSE06_MHz": -275, "VASP's_error_percent": {"HSE06": 3, "r²SCAN": 15, "PBEsol": 6}}, "with pure p spin": {"all_electron_a_in_HSE06_MHz": -58.8, "VASP's_error_percent": {"HSE06": 5, "r²SCAN": 69, "PBEsol": 19}}, "VASP's_error_in_b_in_HSE06_percent": 2}}, "⁶⁹Ga": {"I": "3/2", "γ/2π_MHz/T": 10.248, "Q_barn": 0.171, "natural_abundance_percent": 60.108, "tests_on_radicals": {"with s-like spin": {"all_electron_a_in_HSE06_MHz": 1783, "VASP's_error_percent": {"HSE06": -1, "r²SCAN": -3, "PBEsol": 0}}, "with pure p spin": {"all_electron_a_in_HSE06_MHz": -310, "VASP's_error_percent": {"HSE06": 22, "r²SCAN": 31, "PBEsol": 5}}, "VASP's_error_in_b_in_HSE06_percent": -2}}}, "about_the_shells": "No symmetry was imposed on the runs. The approximate point group has those of the crystal's operations that keep the nearby atoms within 0.07 Å (0.2 Å in a flexible network, if its bonds match), and the main spins and their couplings within 15%, in HSE06 or on a mesh if one was run. Spins and tensors are averaged over it, since the supercell and its k-point often have less symmetry than the defect. Where they split like nuclei by more than that, the group found is too low. A shell is the nuclei of one element that lie about as far from the defect's middle and whose principal values match within about 5% of the largest, by symmetry or by chance. Its values are their mean, and its place, neighbours and axis are those of one of them. Only the defect's own atoms, those with the most spin and the most strongly coupled are given, and none that lies nearly as close to the defect's image in the next cell. The values are for one frozen structure, whose spin can be gathered on fewer atoms than ESR finds. A real centre that hops or tunnels between like distortions shows their average, and one on another of the host's sites may differ.", "approximate_point_group": "C1", "shells": [{"nucleus": "⁶⁷Zn", "count": 1, "role": "the defect's own", "place_Å": "1.59 0.76 0.34", "from_the_nearest_atom_with_the_most_spin_Å": 1.98, "neighbours": "4 O at 1.86 to 2.01 Å", "spin_on_each_atom": {"HSE06": 0.007, "DD-PBE0": 0.006, "r²SCAN": 0.021, "PBEsol": 0.03}, "spin_in_its_sphere_in_HSE06": {"s": -0.007, "p": -0.011, "d": 0.024}, "isotropic_a_MHz": {"HSE06": -13.5, "DD-PBE0": -13.4, "r²SCAN": -13.8, "PBEsol": -11.2}, "axial_b_MHz": {"HSE06": 0.72, "DD-PBE0": 0.69, "r²SCAN": 1.27, "PBEsol": 1.59}, "principal_values_in_HSE06_MHz": [-14.6, -13.9, -12.1], "axis_of_b_in_HSE06": "-0.07 0.01 1.00", "quadrupole_coupling_eQVzz/h_MHz": {"HSE06": -24.6, "DD-PBE0": -24.9, "r²SCAN": -21.1, "PBEsol": -18.7}, "η_in_HSE06": 0.25}, {"nucleus": "²⁵Mg", "count": 1, "role": "the defect's own", "place_Å": "-1.59 -0.76 -0.34", "from_the_nearest_atom_with_the_most_spin_Å": 2.07, "neighbours": "6 O at 2.01 to 2.13 Å", "spin_on_each_atom": {"HSE06": -0.004, "DD-PBE0": -0.004, "r²SCAN": -0.004, "PBEsol": -0.003}, "spin_in_its_sphere_in_HSE06": {"s": -0.001, "p": -0.001}, "isotropic_a_MHz": {"HSE06": 1.1, "DD-PBE0": 1.09, "r²SCAN": 1.1, "PBEsol": 1.05}, "axial_b_MHz": {"HSE06": -0.14, "DD-PBE0": -0.14, "r²SCAN": -0.1, "PBEsol": -0.1}, "principal_values_in_HSE06_MHz": [1.27, 1.21, 0.83], "axis_of_b_in_HSE06": "0.99 0.11 0.12", "quadrupole_coupling_eQVzz/h_MHz": {"HSE06": -4.43, "DD-PBE0": -4.44, "r²SCAN": -3.92, "PBEsol": -3.31}, "η_in_HSE06": 0.84}, {"nucleus": "¹⁷O", "count": 1, "role": "the one with the most spin in HSE06", "place_Å": "0.47 -0.81 -0.08", "neighbours": "1 Ga at 1.89 Å, 1 Zn at 1.98 Å and 1 Mg at 2.07 Å", "spin_on_each_atom": {"HSE06": 0.795, "DD-PBE0": 0.807, "r²SCAN": 0.701, "PBEsol": 0.583}, "spin_in_its_sphere_in_HSE06": {"s": 0.013, "p": 0.651}, "isotropic_a_MHz": {"HSE06": -29.7, "DD-PBE0": -30.3, "r²SCAN": -48.5, "PBEsol": -15.2}, "core's_part_of_a_in_HSE06_MHz": 52.1, "axial_b_MHz": {"HSE06": -61.0, "DD-PBE0": -61.9, "r²SCAN": -54.4, "PBEsol": -44.3}, "principal_values_in_HSE06_MHz": [-152, 31.7, 30.9], "axis_of_b_in_HSE06": "-0.24 0.02 0.97", "quadrupole_coupling_eQVzz/h_MHz": {"HSE06": -11.9, "DD-PBE0": -12.2, "r²SCAN": -9.89, "PBEsol": -6.98}, "η_in_HSE06": 0.26}, {"nucleus": "¹⁷O", "count": 1, "place_Å": "0.44 2.33 -0.15", "from_the_nearest_atom_with_the_most_spin_Å": 3.15, "neighbours": "2 Ga at 1.90 to 2.06 Å and 1 Zn at 2.01 Å", "spin_on_each_atom": {"HSE06": 0.732, "DD-PBE0": 0.745, "r²SCAN": 0.637, "PBEsol": 0.534}, "spin_in_its_sphere_in_HSE06": {"s": 0.013, "p": 0.608}, "isotropic_a_MHz": {"HSE06": -32.9, "DD-PBE0": -33.7, "r²SCAN": -47.5, "PBEsol": -16.7}, "core's_part_of_a_in_HSE06_MHz": 49.0, "axial_b_MHz": {"HSE06": -56.9, "DD-PBE0": -57.9, "r²SCAN": -50.0, "PBEsol": -41.1}, "principal_values_in_HSE06_MHz": [-147, 24.1, 23.9], "axis_of_b_in_HSE06": "-0.26 -0.02 0.97", "quadrupole_coupling_eQVzz/h_MHz": {"HSE06": -10.1, "DD-PBE0": -10.4, "r²SCAN": -7.88, "PBEsol": -5.27}, "η_in_HSE06": 0.28}, {"nucleus": "¹⁷O", "count": 1, "place_Å": "0.95 2.29 -2.51", "from_the_nearest_atom_with_the_most_spin_Å": 3.97, "neighbours": "3 Ga at 1.87 to 2.00 Å", "spin_on_each_atom": {"HSE06": 0.205, "DD-PBE0": 0.199, "r²SCAN": 0.228, "PBEsol": 0.237}, "spin_in_its_sphere_in_HSE06": {"s": 0.007, "p": 0.182}, "isotropic_a_MHz": {"HSE06": -23.5, "DD-PBE0": -23.7, "r²SCAN": -26.5, "PBEsol": -16.1}, "core's_part_of_a_in_HSE06_MHz": 15.0, "axial_b_MHz": {"HSE06": -17.6, "DD-PBE0": -17.1, "r²SCAN": -19.0, "PBEsol": -18.9}, "principal_values_in_HSE06_MHz": [-58.7, -5.99, -5.87], "axis_of_b_in_HSE06": "-0.22 0.02 0.98", "quadrupole_coupling_eQVzz/h_MHz": {"HSE06": 1.79, "DD-PBE0": 1.91, "r²SCAN": 1.41, "PBEsol": 1.44}, "η_in_HSE06": 0.1}, {"nucleus": "¹⁷O", "count": 1, "place_Å": "0.94 -0.76 -2.53", "from_the_nearest_atom_with_the_most_spin_Å": 2.49, "neighbours": "3 Ga at 1.86 to 2.00 Å", "spin_on_each_atom": {"HSE06": 0.137, "DD-PBE0": 0.131, "r²SCAN": 0.164, "PBEsol": 0.186}, "spin_in_its_sphere_in_HSE06": {"s": 0.005, "p": 0.123}, "isotropic_a_MHz": {"HSE06": -17.2, "DD-PBE0": -17.3, "r²SCAN": -19.8, "PBEsol": -12.5}, "core's_part_of_a_in_HSE06_MHz": 10.2, "axial_b_MHz": {"HSE06": -12.0, "DD-PBE0": -11.6, "r²SCAN": -13.9, "PBEsol": -15.0}, "principal_values_in_HSE06_MHz": [-41.3, -5.22, -5.1], "axis_of_b_in_HSE06": "-0.20 -0.02 0.98", "quadrupole_coupling_eQVzz/h_MHz": {"HSE06": 3.29, "DD-PBE0": 3.39, "r²SCAN": 2.75, "PBEsol": 2.53}, "η_in_HSE06": 0.07}, {"nucleus": "⁶⁹Ga", "count": 1, "place_Å": "1.48 -2.36 0.31", "from_the_nearest_atom_with_the_most_spin_Å": 1.89, "neighbours": "4 O at 1.81 to 1.89 Å", "spin_on_each_atom": {"HSE06": -0.006, "DD-PBE0": -0.006, "r²SCAN": -0.007, "PBEsol": -0.004}, "spin_in_its_sphere_in_HSE06": {"s": -0.004, "p": -0.01, "d": 0.004}, "isotropic_a_MHz": {"HSE06": -37.7, "DD-PBE0": -37.5, "r²SCAN": -38.1, "PBEsol": -32.7}, "axial_b_MHz": {"HSE06": -0.57, "DD-PBE0": -0.58, "r²SCAN": -0.68, "PBEsol": -0.66}, "principal_values_in_HSE06_MHz": [-38.8, -37.6, -36.6], "quadrupole_coupling_eQVzz/h_MHz": {"HSE06": 27.4, "DD-PBE0": 27.8, "r²SCAN": 24.2, "PBEsol": 21.5}, "η_in_HSE06": 0.71}, {"nucleus": "⁶⁹Ga", "count": 1, "place_Å": "1.47 3.87 0.31", "from_the_nearest_atom_with_the_most_spin_Å": 4.81, "neighbours": "4 O at 1.81 to 1.90 Å", "spin_on_each_atom": {"HSE06": -0.006, "DD-PBE0": -0.006, "r²SCAN": -0.006, "PBEsol": -0.004}, "spin_in_its_sphere_in_HSE06": {"s": -0.004, "p": -0.009, "d": 0.004}, "isotropic_a_MHz": {"HSE06": -33.7, "DD-PBE0": -33.6, "r²SCAN": -34.0, "PBEsol": -28.2}, "axial_b_MHz": {"HSE06": -0.47, "DD-PBE0": -0.47, "r²SCAN": -0.59, "PBEsol": -0.56}, "principal_values_in_HSE06_MHz": [-34.6, -33.7, -32.8], "quadrupole_coupling_eQVzz/h_MHz": {"HSE06": 29.8, "DD-PBE0": 30.3, "r²SCAN": 26.4, "PBEsol": 23.8}, "η_in_HSE06": 0.67}], "agreement_between_methods": {"about": "Each is against HSE06. The overlap is 1 − Σ|s − s′|/Σ(|s| + |s′|) over all atoms, and is 1 where their spins are the same. The counts and the mean are over the shells above that have a principal value of 5 MHz or more in HSE06, and the mean is of the changes' sizes, in the principal value whose axis lies nearest to that of HSE06's largest. DD-PBE0 has nearly HSE06's share of exact exchange in this host, so their agreement is little test.", "DD-PBE0": {"overlap_of_the_atoms'_spins": 0.99, "shells_with_the_same_sign_of_a": "7 of 7", "same_strongest_shell": true, "mean_change_in_the_largest_principal_value_percent": 1}, "r²SCAN": {"overlap_of_the_atoms'_spins": 0.91, "shells_with_the_same_sign_of_a": "7 of 7", "same_strongest_shell": true, "mean_change_in_the_largest_principal_value_percent": 6}, "PBEsol": {"overlap_of_the_atoms'_spins": 0.8, "shells_with_the_same_sign_of_a": "7 of 7", "same_strongest_shell": true, "mean_change_in_the_largest_principal_value_percent": 16}}, "host_crystal": {"space_group": "C2/m", "primitive_cell_Å": ["0.0000 3.0398 0.0000", "-1.3888 0.0000 5.6410", "6.1283 -1.5199 0.0022"], "supercell_matrix": [[-2, -2, -1], [-4, 1, 0], [1, -1, -2]], "nearest_image_Å": 12.6}, "run_times": ["a rough start in PBEsol or PBEsol+U, an HSE06 relaxation, and the couplings in HSE06 and then in the three other methods, in VASP (170 atoms): 9,368 s on 32 vCPUs (AMD EPYC).", "a rough start in PBEsol or PBEsol+U and an HSE06 relaxation of the other state, in VASP (170 atoms): 5,456 s on 32 vCPUs (AMD EPYC)."]}